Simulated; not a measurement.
{"formula": "YSnF7", "space_group": "P2_1/c", "property": "large polarons", "method": {"name": "r²SCAN, by Fröhlich's model and Feynman's solution of it, from the band masses, the Born charges and the vibrations at Γ", "program": "dft", "known_error": "In our tests on six simple semiconductors and halides, the electrons' coupling lay within 20% of the value that follows from measurements in five (listed by Devreese, arXiv:cond-mat/0004497) and was half of it in CuCl (whose measured phonon we took from memory), and holes, edges of d or f bands and compounds of Pb, Bi or Po weren't tested."}, "notes": ["Spin–orbit coupling is left out. Where an edge is made of the levels of Sn, other than s levels, it can change that carrier's mass severalfold, and the other values change with the mass.", "Masses are in electron masses, at the polar phonons' energy from each band edge, and α is the Fröhlich coupling. The model leaves out short-range forces, which can trap a carrier whatever its α.", "The remaining notes are on the crystal's structure and ground state.", "The gap of a halide in r²SCAN is typically 25 to 35% too narrow, by our tests."], "values": {"electron_frohlich_coupling": 4.58, "electron_polaron_binding_meV": 244, "electron_polaron_mass_m_e": 2.6, "hole_frohlich_coupling": null, "hole_polaron_binding_meV": null, "hole_polaron_mass_m_e": null, "mean_longitudinal_polar_phonon_meV": 50}, "structure": {"cell": {"a": 8.868, "b": 5.563, "c": 11.966, "beta": 117.62}, "sites": [["Y", "4e", 0.1866, 0.2416, 0.2654], ["Sn", "4e", 0.2719, 0.7433, 0.0431], ["F", "4e", 0.0226, 0.7415, 0.9462], ["F", "4e", 0.0327, 0.5864, 0.7332], ["F", "4e", 0.2558, 0.5448, 0.1741], ["F", "4e", 0.2723, 0.0252, 0.1426], ["F", "4e", 0.2782, 0.055, 0.4553], ["F", "4e", 0.2908, 0.5492, 0.4171], ["F", "4e", 0.479, 0.2268, 0.3605]], "relaxed_in": "r²SCAN", "starting_structure": "a calculated one from the Materials Project"}, "ground_state": {"method": "r²SCAN", "program": "dft", "energy_above_hull_meV_per_atom": 0, "magnetic_order": "none"}, "notes_on_the_results": {"notes": ["ε∞ is 2.19 and ε₀ is 6.30, and 1/ε∞ − 1/ε₀, as a mean over directions, is 0.299. The longitudinal polar modes that screen most lie between 30 and 80 meV.", "Electrons, at Γ: the conductivity mass is 0.82, and α uses ⟨√m⟩² = 0.82. Summed over the polar modes, α is 4.58, and with a mean phonon of 50 meV the length √(ħ/2mω) is 9.7 Å. The polaron is bound by 244 meV, and its mass is 2.6.", "Holes, at Γ: their bands are flat in some direction, so they have no mass, and the model doesn't apply."]}, "run_times": {"this_property": ["r²SCAN DFPT Γ-point phonons, permittivity and Born charges with their ground state (36 atoms, 24 k-points, further k-points of its own for the field's response): 2.0 min on 16 vCPUs (AMD EPYC).", "r²SCAN single point with band energies (36 atoms, 24 k-points, bands at 105 k-points): 28 s on 16 vCPUs (AMD EPYC).", "Together these used 39 vCPU-minutes."]}}